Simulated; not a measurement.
{"formula": "LiUPuSe4", "space_group": "Imma", "property": "magnetic ground state among collinear orders", "method": {"name": "r²SCAN+rVV10", "program": "dft", "known_error": "On compounds of Ce, Yb and the actinides in our tests, it told rightly whether a magnet has a net moment or is an antiferromagnet in 29 of 41, and gave moments to 30 of 43 that have no magnetic order."}, "notes": ["The moments are spins alone, and a site's is that within a sphere whose radius is about 0.4 of its atom's shortest bond.", "A label such as Se1 counts that element's sites, in the structure's order.", "The values with spin–orbit coupling rest on a further run, with no atom moved and the spins started along c. All the others leave it out. A small change in an actinide's spin doesn't show that the coupling matters little.", "The polarisation is averaged over about 0.1 eV.", "A partly filled 5f shell has several states in r²SCAN, and a calculation can end in one that is up to 0.1 eV per atom above the lowest, with another gap and another ranking of the magnetic orders.", "The moments on uranium and plutonium are the spins alone, without the orbital moment, which opposes the spin and is usually as large or larger. The real moments on uranium and plutonium, and their order, may be quite different, or they may vanish. With five 5f electrons plutonium's real moment is about 1 μB at most, and with six it is zero, so a larger spin here doesn't mean a larger real moment.", "r²SCAN+rVV10 can give a metal moments that are too large, or that the real one lacks, and can choose the wrong order."], "caution": "Some of these results are doubtful; see the notes after them.", "structure": {"cell": {"a": 8.336, "b": 8.302, "c": 11.787}, "sites": [["Li", "4e", 0, 0.25, 0.6205], ["U", "4c", 0.25, 0.25, 0.25], ["Pu", "4a", 0, 0, 0], ["Se", "8h", 0, 0.0149, 0.247], ["Se", "8i", 0.2423, 0.25, 0.0103]], "relaxed_in": "r²SCAN+rVV10", "starting_structure": "a calculated one from the Alexandria database"}, "values": {"magnetic_order": "ferromagnetic", "kind_of_order_is_decided_in_this_method": false, "net_moment_μB_per_formula_unit": 7.0, "magnetisation_T": 0.4, "site_moments_μB": {"U": 2.06, "Pu": 4.77, "Se1": -0.08, "Se2": -0.09}, "spin_polarisation_at_fermi_level_percent": 100, "whole_band_gap_of_the_insulating_spin_eV": 2.8, "with_spin_orbit": {"sizes_of_spin_moments_μB": {"U": 1.95, "Pu": 4.57}, "net_spin_moment_μB_per_formula_unit": 6.76}, "without_it_on_the_same_k_points": {"sizes_of_spin_moments_μB": {"U": 2.06, "Pu": 4.77}, "net_spin_moment_μB_per_formula_unit": 7.0}, "list_of_orders": [{"order": "spins opposed in none of the Pu–Pu pairs at 4.15 Å, half of the Pu–U pairs at 4.16 Å and none of the U–U pairs at 4.17 Å", "energy_meV_per_magnetic_atom": -18.7}, {"order": "spins opposed in half of the Pu–Pu pairs at 4.15 Å, 1/4 of the Pu–U pairs at 4.16 Å and half of the U–U pairs at 4.17 Å", "energy_meV_per_magnetic_atom": -16.6}, {"order": "spins opposed in all of the Pu–Pu pairs at 4.15 Å, half of the Pu–U pairs at 4.16 Å and none of the U–U pairs at 4.17 Å", "energy_meV_per_magnetic_atom": -12.3}, {"order": "parallel spins", "energy_meV_per_magnetic_atom": 0}, {"order": "Pu opposed to U (spins opposed in none of the Pu–Pu pairs at 4.15 Å, all of the Pu–U pairs at 4.16 Å and none of the U–U pairs at 4.17 Å)", "energy_meV_per_magnetic_atom": 14.7}]}, "ground_state": {"method": "r²SCAN+rVV10", "program": "dft", "energy_above_hull_meV_per_atom": 58}, "notes_on_the_results": {"notes": ["By their coarse meshes of k-points, the list's energies can be several meV off.", "The magnetic order is undecided, since the states that were compared may fill their orbitals differently. The values are for the one that ends lowest.", "This is the lowest state found from 11 collinear starts. The list's distances and energies, per U or Pu atom, are from rougher runs with fewer k-points, on the structure relaxed from parallel spins. With the two compared states relaxed and with the full k-points, the best other state lies 21 meV per U or Pu atom higher. The list leaves out further states, from −11.1 up.", "The list has an opposed order 18.7 meV per U or Pu atom below parallel spins, and no final run has, so they probably reached different fillings of the orbitals. So the order is in doubt, and the final runs' difference needn't be a coupling of the spins.", "It is a half-metal, with its gap in the minority spin. r²SCAN puts the filled 5f levels of uranium and plutonium too high and the empty ones too low, which can close a gap, and then makes its magnetic order and spin polarisation unreliable.", "The ground state's bands, in r²SCAN+rVV10, touch or overlap only slightly, and that functional can close a real gap.", "Spin–orbit coupling takes the ground state's density of states at the Fermi level from 0.14 to 0.19 per eV per atom."]}}